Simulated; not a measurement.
{"formula": "Ba2PmSbO6", "space_group": "Fm-3m", "property": "orbital make-up of the electronic states", "method": {"name": "r²SCAN, with Löwdin's projections of the states", "program": "our DFT code", "known_error": "In our tests on 61 crystals, our DFT code and VASP agreed within 0.05 eV on a centre and 1 point on a share nine times in ten, but another choice of orbitals often changes a share by 10 to 60% of itself, and typically moves a centre by 0.1 eV, or by 0.3 for an early metal's d and 0.7 for a metal's p."}, "notes": ["Our DFT code projects the states on free atoms' orbitals, made orthogonal by Löwdin's method, and our own script averages over energy, so counts and shares are approximate.", "A shell's centre is the mean energy of the middle 80% of its filled states, over all its element's atoms, and its marks are the means around their 10% and 90% points. Its count includes its share of the bonds, so a formally empty shell has one too.", "What a shell has below the lowest energy that is counted, as in the 2s bands of N, O and F, is left out, so its count can be short.", "Energies are from the valence-band top, and states are counted down to −12 eV, or −17 for Ba 5p and Sb 5s. A shell may have gaps between its marks, so its centre is a mean and needn't be a level. Weight in a distant band can pull a mark far out, and the centre too.", "The shares of the highest filled and the lowest empty state are means over any states that are degenerate with them. Those within 0.3 eV can differ, since a flatter band nearby can outweigh that state.", "The empty d shell of Ba is projected on for the shares, and not for the counts.", "The d shells of Ba and Pm are wide enough to take in part of the neighbours' states, so their weight in the filled states can be too high.", "These states are calculated without spin–orbit coupling, which would split Ba 5p and Sb 5p.", "The remaining notes are on the crystal's structure and ground state.", "Pm is calculated as trivalent, with its 4f electrons held in the core, so their moment and levels are left out. Its PAW file is pslibrary's, regenerated with an added f projector that was set by agreement with VASP.", "The gap in r²SCAN is usually too narrow, but the 4f levels that are left out, above all Pr's and Tb's, can really lie inside a wide gap, and make the real one narrower still.", "The ground state's values with spin–orbit coupling are our DFT code's without it, plus the changes that VASP finds in r²SCAN, since our DFT code can't add it with our PAW files that hold 4f electrons in the core."], "caution": "Some of these results are doubtful; see the notes after them.", "structure": {"cell": {"a": 8.567}, "sites": [["Ba", "8c", 0.25, 0.25, 0.25], ["Pm", "4a", 0, 0, 0], ["Sb", "4b", 0.5, 0.5, 0.5], ["O", "24e", 0.2678, 0, 0]], "relaxed_in": "r²SCAN", "starting_structure": "a calculated one from the Alexandria database"}, "values": {"filled_shells": {"Ba 5p": {"electrons_per_atom": 5.9, "centre_eV": -10.91, "lower_mark_eV": -11.1, "upper_mark_eV": -10.7}, "Pm 5d": {"electrons_per_atom": 1.5, "centre_eV": -2.38, "lower_mark_eV": -6.6, "upper_mark_eV": -1.1}, "Sb 5s": {"electrons_per_atom": 0.7, "centre_eV": -7.05, "lower_mark_eV": -9.8, "upper_mark_eV": -6.8}, "Sb 5p": {"electrons_per_atom": 1.1, "centre_eV": -3.87, "lower_mark_eV": -4.3, "upper_mark_eV": -3.2}, "O 2p": {"electrons_per_atom": 5.1, "centre_eV": -1.58, "lower_mark_eV": -4.1, "upper_mark_eV": -0.4}}, "shares_within_0.3_eV_of_the_valence_band_top_percent": {"O 2p": 97, "Ba 5d": 2, "the rest": 1}, "shares_within_0.3_eV_of_the_conduction_band_bottom_percent": {"Sb 5s": 27, "O 2p": 21, "Pm 5d": 9, "Ba 5d": 1, "the rest": 41}, "shares_of_the_highest_filled_state_percent": {"O 2p": 99, "the rest": 1}, "shares_of_the_lowest_empty_state_percent": {"Sb 5s": 18, "O 2p": 17, "the rest": 66}}, "ground_state": {"method": "r²SCAN", "program": "our DFT code", "energy_above_hull_meV_per_atom": 0, "magnetic_order_without_4f_moments": "none"}, "notes_on_the_results": {"notes": ["The highest energy at which Ba 5p holds most of the states is −10.72 eV, and the next band begins 3.30 eV above that.", "The rest of the states lies in shells that aren't named, such as most elements' outer s, or in no orbital, as between the atoms. At the conduction-band bottom it is so large that the named shells are a poor description. Most metals' empty p shells aren't projected on, so their neighbours' counts and shares take in part of that weight."]}, "run_times": {"this_property": ["Our DFT code, r²SCAN single point with density of states, 2 runs (10 atoms, 5×5×5 k-mesh, 11×11×11 k-mesh for the density of states): 5 to 6 s each on 16 vCPUs (Intel Xeon).", "Of these, the runs added for the analysis of the shells (methods run: r²SCAN) used 80 vCPU-seconds.", "Of these, the runs added for the analysis of the band edges (methods run: r²SCAN) used 96 vCPU-seconds.", "A calculation may also rest on runs that weren't added for it."]}}